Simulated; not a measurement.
{"formula": "SrMg2MnN4", "space_group": "Pmn2_1", "property": "surface energy and work function", "of": {"face": "(1 0 0)", "terminations": ["half a plane of N, with Mg at 0.38 Å beneath it as cut", "half a plane of N, with SrMnN2 at 1.39 Å beneath it as cut"]}, "method": {"name": "r²SCAN on a slab", "program": "dft", "known_error": "In our r²SCAN tests on four faces of Fe and Ni, work functions were 0.25 to 1.0 eV too low, and Fe's mean surface energy matched measurement; other magnets' are untested."}, "notes": ["The slab was started in the crystal's magnetic order, and no other was tried at the face.", "The surface stress is rough: in our test on one face of a metal, it went from 0.8 to 1.9 N/m with the mesh and the thickness.", "The moments are sizes, for each element's outermost atoms, however deep those lie. Each is within a sphere whose radius is about 0.4 of its atom's shortest bond, so a change in that bond at the face changes the value by that alone.", "The cut leaves half of one plane on each side, and a face that ends in a whole plane can have very different values.", "The cut breaks 10.1 Mg–N (2.07 to 2.13 Å), 5.0 Sr–N (2.49 Å) and 1.7 Mn–N (1.72 Å) bonds per nm², for the two new faces together.", "The slab's two sides differ, so its energy and stress are their means, and any pair of numbers is in the order of the terminations.", "The slab is bare and stoichiometric. A learned potential (PET-OMat) chose its cut and starting positions, from which r²SCAN relaxed it, with its middle held. A reconstruction may have been missed, and no other thickness was tried.", "The remaining notes are on the crystal's structure and ground state.", "r²SCAN can give a metal moments that are too large, or that the real one lacks, and can choose the wrong order."], "caution": "Some of these results are doubtful; see the notes after them.", "values": {"mean_surface_energy_J_per_m2": 1.43, "work_function_eV": [3.31, 3.67], "mean_tensile_surface_stress_averaged_over_directions_N_per_m": 0.8, "outer_atoms_move_out_from_slab_middle_A": [{"N": -0.34}, {"N": -0.27}], "moment_within_spheres_of_topmost_atoms_μB": [{"Mn": 1.1}, {"Mn": 0.07}], "their_moment_within_spheres_in_the_crystal_μB": [{"Mn": 0.88}, {"Mn": 0.88}]}, "structure": {"cell": {"a": 7.287, "b": 5.54, "c": 5.372}, "sites": [["Sr", "2a", 0, 0.1647, 0], ["Mg", "4b", 0.2437, 0.3283, 0.4863], ["Mn", "2a", 0, 0.8014, 0.4755], ["N", "2a", 0, 0.1184, 0.5119], ["N", "2a", 0, 0.7398, 0.1586], ["N", "4b", 0.191, 0.6754, 0.6105]], "relaxed_in": "r²SCAN", "starting_structure": "a calculated one from the Alexandria database", "slab": {"atoms": 64, "thickness_A": 14.6, "surface_cell": {"a": 5.37, "b": 11.08, "gamma": 90.0}}}, "ground_state": {"method": "r²SCAN", "program": "dft", "energy_above_hull_meV_per_atom": 137, "magnetic_order": "ferromagnetic", "kind_of_order_is_decided_in_this_method": false}, "notes_on_the_results": {"notes": ["Relaxing moves Mg atoms by up to 1.1 Å, so the values are of a face that has rearranged, and may no longer end as it was cut.", "Another cut of this face gives 1.4 J/m², as the mean of its two sides.", "The remaining notes are on the crystal's structure and ground state.", "The magnetic order is undecided, since the lowest states are too close to rank with confidence.", "The gap depends on the order: in r²SCAN and on the same k-points, another state, with opposed spins and no net moment, has a gap of 0.22 eV.", "The ground state's bands, in r²SCAN, touch or overlap only slightly, and that functional can close a real gap."]}, "run_times": {"this_property": ["The learned potential PET-OMat, first guess at the structure, which DFT may not use (16 atoms): 11 s on 4 vCPUs (AMD EPYC).", "The learned potential PET-OMat, screening and relaxations of candidate slabs, 3 runs (at most 96 atoms): from 1.7 min (1 face) to 8.8 min (12 faces) on 16 vCPUs (AMD EPYC), summing to 15 min.", "r²SCAN relaxation in a fixed cell, 4 runs (spin-polarised, cell with vacuum): from 1.8 min (32 atoms, 49 k-points, 6 steps) to 4.6 min (64 atoms, 28 k-points, 7 steps) on 16 vCPUs (AMD EPYC), summing to 12 min.", "r²SCAN single point, 8 runs (spin-polarised): from 35 s (16 atoms, 990 k-points) to 4.2 min (64 atoms, 55 k-points, cell with vacuum) on 16 vCPUs (AMD EPYC), summing to 14 min.", "Together these used 11 vCPU-hours.", "These runs were for 4 cuts of its faces together."]}}